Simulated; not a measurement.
{"material": "amorphous LuYO₃ on 4H-SiC", "family": "amorphous insulators on GaN and silicon carbide", "design": {"channel": "4H-SiC", "host": "Y", "guest": "Lu", "share": 0.5, "nitrogen": 0}, "what": "one periodic stack of amorphous LuYO₃ and 4H-SiC(0001), with two interfaces", "formula": "Lu18Y18C120H24O66Si120", "method": "Quenched from the melt with the learned potential PET-MAD, and partly relaxed in r²SCAN with the channel's inner planes held. The barriers use this stack's line-up, HSE06 edges for the channel, and dielectric-dependent PBE0 edges for the vibrating glass. The channel is two mirrored halves, whose backs are capped with hydrogen and face each other across a gap.", "check_against_measurements": {"summary": "Barriers for holes were compared with 18 photoemission values from three groups, mostly of simple oxides on GaN. A change of insulator within one group's values was 0.63 eV off, against 1.03 eV for predicting no change, but among the metal oxides alone it was hardly better than predicting no change. Barriers for electrons failed the same check (1.6 eV off, no better than no change), and oxynitrides, the interface's own dipole and the other properties are unchecked.", "properties": {"barrier for holes": {"bar": "missed, with an error in a change of 0.63 eV, where 0.5 was allowed and predicting no change gives 1.03", "least_change_taken_as_resolved": "0.65 eV"}}, "failed": {"barrier for electrons": "an error in a change of 1.63 eV, against a bar of 0.50 and 1.60 for predicting no change"}}, "known_limit": "Against 12 measured cases on GaN and SiC, ten of this method's conduction edges were within about 0.8 eV, as often high as low. MgO's was about 3 eV too low, and that of an oxide of Al and Ti 1.5 eV too high. So a change in the barrier for electrons between insulators was no better than predicting none.", "caveats": ["By our own rule, a cell is partly crystallised if its cations' strongest Bragg peak is over half a perfect crystal's. Glassy ones have 0.15 to 0.4 of it, and some lie between.", "The hybrid's gaps of these glasses can miss those of real films by about 2 eV either way. Silica's is 9.9 eV against a measured 8.9 (Afanas'ev and Stesmans, 2000), and MgO's barriers on GaN are 2.3 eV for holes and 0.1 for electrons, against a measured 1.2 and 2.8 (Supardan and colleagues, 2019)."], "quench_ps": 13.8, "partly_crystallised": false, "strongest_bragg_peak_of_the_cations": 0.494, "barriers_ev": {"electrons": -0.139, "holes": 2.662}, "r2scan_gap_at_one_k_point_ev": 2.476, "largest_force_left_ev_angstrom": 0.088, "structure_from_learned_potential": {"lattice_angstrom": [[9.228, 5.328, 0.0], [-9.228, 5.328, 0.0], [0.0, 0.0, 44.514]], "sites_fractional": [["Si", 0.0026, 0.5018, 0.6129], ["Si", 0.1621, 0.8281, 0.615], ["Si", 0.0014, 0.9982, 0.6172], ["Si", 0.1689, 0.332, 0.6159], ["Si", 0.3307, 0.6656, 0.6164], ["Si", 0.3345, 0.1672, 0.615], ["Si", 0.5019, 0.5007, 0.6165], ["Si", 0.6642, 0.8344, 0.617], ["Si", 0.4984, 0.0015, 0.6167], ["Si", 0.6731, 0.3391, 0.6156], ["Si", 0.8329, 0.6709, 0.6149], ["Si", 0.8363, 0.166, 0.6182], ["C", 0.1687, 0.6668, 0.6002], ["C", 0.3321, 0.9987, 0.6018], ["C", 0.1668, 0.1658, 0.6017], ["C", 0.3346, 0.5002, 0.6022], ["C", 0.4982, 0.8342, 0.6026], ["C", 0.5032, 0.3348, 0.602], ["C", 0.6651, 0.6684, 0.6018], ["C", 0.8338, 0.9995, 0.603], ["C", 0.6688, 0.1678, 0.6031], ["C", 0.8355, 0.5043, 0.6007], ["C", 0.9993, 0.8339, 0.601], ["C", 0.0009, 0.3315, 0.6019], ["Si", 0.1675, 0.667, 0.5585], ["Si", 0.3332, 0.9997, 0.5593], ["Si", 0.1662, 0.1663, 0.5593], ["Si", 0.3336, 0.5001, 0.5594], ["Si", 0.4996, 0.8335, 0.5596], ["Si", 0.5006, 0.3338, 0.5593], ["Si", 0.6662, 0.6672, 0.5593], ["Si", 0.8334, 0.9999, 0.56], ["Si", 0.6671, 0.1666, 0.5598], ["Si", 0.8334, 0.5009, 0.5586], ["Si", 0.9997, 0.8337, 0.559], ["Si", 0.9999, 0.3321, 0.5593], ["C", 0.1667, 0.5, 0.545], ["C", 0.3333, 0.8333, 0.545], ["C", 0.1667, 1.0, 0.545], ["C", 0.3333, 0.3333, 0.545], ["C", 0.5, 0.6667, 0.545], ["C", 0.5, 0.1667, 0.545], ["C", 0.6667, 0.5, 0.545], ["C", 0.8333, 0.8333, 0.545], ["C", 0.6667, 1.0, 0.545], ["C", 0.8333, 0.3333, 0.545], ["C", 0.0, 0.6667, 0.545], ["C", 0.0, 0.1667, 0.545], ["Si", 0.1667, 0.5, 0.5025], ["Si", 0.3333, 0.8333, 0.5025], ["Si", 0.1667, 1.0, 0.5025], ["Si", 0.3333, 0.3333, 0.5025], ["Si", 0.5, 0.6667, 0.5025], ["Si", 0.5, 0.1667, 0.5025], ["Si", 0.6667, 0.5, 0.5025], ["Si", 0.8333, 0.8333, 0.5025], ["Si", 0.6667, 1.0, 0.5025], ["Si", 0.8333, 0.3333, 0.5025], ["Si", 0.0, 0.6667, 0.5025], ["Si", 0.0, 0.1667, 0.5025], ["C", 0.1667, 0.6667, 0.4883], ["C", 0.3333, 0.0, 0.4883], ["C", 0.1667, 0.1667, 0.4883], ["C", 0.3333, 0.5, 0.4883], ["C", 0.5, 0.8333, 0.4883], ["C", 0.5, 0.3333, 0.4883], ["C", 0.6667, 0.6667, 0.4883], ["C", 0.8333, 0.0, 0.4883], ["C", 0.6667, 0.1667, 0.4883], ["C", 0.8333, 0.5, 0.4883], ["C", 0.0, 0.8333, 0.4883], ["C", 0.0, 0.3333, 0.4883], ["Si", 0.1667, 0.6667, 0.4459], ["Si", 0.3333, 0.0, 0.4459], ["Si", 0.1667, 0.1667, 0.4459], ["Si", 0.3333, 0.5, 0.4459], ["Si", 0.5, 0.8333, 0.4459], ["Si", 0.5, 0.3333, 0.4459], ["Si", 0.6667, 0.6667, 0.4459], ["Si", 0.8333, 0.0, 0.4459], ["Si", 0.6667, 0.1667, 0.4459], ["Si", 0.8333, 0.5, 0.4459], ["Si", 0.0, 0.8333, 0.4459], ["Si", 0.0, 0.3333, 0.4459], ["C", 1.0, 0.5, 0.4319], ["C", 0.1667, 0.8333, 0.4319], ["C", 0.0, 0.0, 0.4319], ["C", 0.1667, 0.3333, 0.4319], ["C", 0.3333, 0.6667, 0.4319], ["C", 0.3333, 0.1667, 0.4319], ["C", 0.5, 0.5, 0.4319], ["C", 0.6667, 0.8333, 0.4319], ["C", 0.5, 1.0, 0.4319], ["C", 0.6667, 0.3333, 0.4319], ["C", 0.8333, 0.6667, 0.4319], ["C", 0.8333, 0.1667, 0.4319], ["Si", 1.0, 0.5, 0.3894], ["Si", 0.1667, 0.8333, 0.3894], ["Si", 0.0, 0.0, 0.3894], ["Si", 0.1667, 0.3333, 0.3894], ["Si", 0.3333, 0.6667, 0.3894], ["Si", 0.3333, 0.1667, 0.3894], ["Si", 0.5, 0.5, 0.3894], ["Si", 0.6667, 0.8333, 0.3894], ["Si", 0.5, 1.0, 0.3894], ["Si", 0.6667, 0.3333, 0.3894], ["Si", 0.8333, 0.6667, 0.3894], ["Si", 0.8333, 0.1667, 0.3894], ["C", 0.1667, 0.6667, 0.3752], ["C", 0.3333, 0.0, 0.3752], ["C", 0.1667, 0.1667, 0.3752], ["C", 0.3333, 0.5, 0.3752], ["C", 0.5, 0.8333, 0.3752], ["C", 0.5, 0.3333, 0.3752], ["C", 0.6667, 0.6667, 0.3752], ["C", 0.8333, 0.0, 0.3752], ["C", 0.6667, 0.1667, 0.3752], ["C", 0.8333, 0.5, 0.3752], ["C", 0.0, 0.8333, 0.3752], ["C", 0.0, 0.3333, 0.3752], ["H", 0.1667, 0.6667, 0.3512], ["H", 0.3333, 0.0, 0.3512], ["H", 0.1667, 0.1667, 0.3512], ["H", 0.3333, 0.5, 0.3512], ["H", 0.5, 0.8333, 0.3512], ["H", 0.5, 0.3333, 0.3512], ["H", 0.6667, 0.6667, 0.3512], ["H", 0.8333, 0.0, 0.3512], ["H", 0.6667, 0.1667, 0.3512], ["H", 0.8333, 0.5, 0.3512], ["H", 0.0, 0.8333, 0.3512], ["H", 0.0, 0.3333, 0.3512], ["Si", 0.006, 0.5068, 0.0009], ["Si", 0.1639, 0.8339, 0.9991], ["Si", 0.9956, 0.0041, 0.9986], ["Si", 0.1672, 0.3374, 0.9987], ["Si", 0.3361, 0.671, 0.0003], ["Si", 0.3304, 0.1635, 0.9985], ["Si", 0.4987, 0.4996, 0.9986], ["Si", 0.6645, 0.8363, 0.0011], ["Si", 0.5003, 0.004, 0.9988], ["Si", 0.6723, 0.3426, 0.9993], ["Si", 0.8306, 0.6715, 0.001], ["Si", 0.8323, 0.1717, 0.0003], ["C", 0.17, 0.6716, 0.0146], ["C", 0.3326, 0.9999, 0.0133], ["C", 0.1656, 0.1691, 0.0127], ["C", 0.333, 0.5018, 0.0136], ["C", 0.4998, 0.8385, 0.0143], ["C", 0.4998, 0.3329, 0.0129], ["C", 0.6632, 0.6677, 0.0144], ["C", 0.8318, 0.0039, 0.0143], ["C", 0.6654, 0.1714, 0.0135], ["C", 0.8369, 0.5063, 0.0142], ["C", 0.9988, 0.8383, 0.0135], ["C", 0.0015, 0.3367, 0.0139], ["Si", 0.1674, 0.6677, 0.0567], ["Si", 0.3334, 1.0, 0.056], ["Si", 0.1665, 0.1671, 0.0559], ["Si", 0.3331, 0.4999, 0.0562], ["Si", 0.4997, 0.8345, 0.0566], ["Si", 0.4998, 0.3329, 0.0558], ["Si", 0.6657, 0.6665, 0.0566], ["Si", 0.8334, 0.0007, 0.0566], ["Si", 0.666, 0.1673, 0.0562], ["Si", 0.8338, 0.5009, 0.0566], ["Si", 1.0, 0.8346, 0.0562], ["Si", 0.0007, 0.3338, 0.0565], ["C", 0.1667, 0.5, 0.0706], ["C", 0.3333, 0.8333, 0.0706], ["C", 0.1667, 1.0, 0.0706], ["C", 0.3333, 0.3333, 0.0706], ["C", 0.5, 0.6667, 0.0706], ["C", 0.5, 0.1667, 0.0706], ["C", 0.6667, 0.5, 0.0706], ["C", 0.8333, 0.8333, 0.0706], ["C", 0.6667, 1.0, 0.0706], ["C", 0.8333, 0.3333, 0.0706], ["C", 0.0, 0.6667, 0.0706], ["C", 0.0, 0.1667, 0.0706], ["Si", 0.1667, 0.5, 0.1131], ["Si", 0.3333, 0.8333, 0.1131], ["Si", 0.1667, 1.0, 0.1131], ["Si", 0.3333, 0.3333, 0.1131], ["Si", 0.5, 0.6667, 0.1131], ["Si", 0.5, 0.1667, 0.1131], ["Si", 0.6667, 0.5, 0.1131], ["Si", 0.8333, 0.8333, 0.1131], ["Si", 0.6667, 1.0, 0.1131], ["Si", 0.8333, 0.3333, 0.1131], ["Si", 0.0, 0.6667, 0.1131], ["Si", 0.0, 0.1667, 0.1131], ["C", 0.1667, 0.6667, 0.1273], ["C", 0.3333, 0.0, 0.1273], ["C", 0.1667, 0.1667, 0.1273], ["C", 0.3333, 0.5, 0.1273], ["C", 0.5, 0.8333, 0.1273], ["C", 0.5, 0.3333, 0.1273], ["C", 0.6667, 0.6667, 0.1273], ["C", 0.8333, 0.0, 0.1273], ["C", 0.6667, 0.1667, 0.1273], ["C", 0.8333, 0.5, 0.1273], ["C", 0.0, 0.8333, 0.1273], ["C", 0.0, 0.3333, 0.1273], ["Si", 0.1667, 0.6667, 0.1697], ["Si", 0.3333, 0.0, 0.1697], ["Si", 0.1667, 0.1667, 0.1697], ["Si", 0.3333, 0.5, 0.1697], ["Si", 0.5, 0.8333, 0.1697], ["Si", 0.5, 0.3333, 0.1697], ["Si", 0.6667, 0.6667, 0.1697], ["Si", 0.8333, 0.0, 0.1697], ["Si", 0.6667, 0.1667, 0.1697], ["Si", 0.8333, 0.5, 0.1697], ["Si", 0.0, 0.8333, 0.1697], ["Si", 0.0, 0.3333, 0.1697], ["C", 1.0, 0.5, 0.1837], ["C", 0.1667, 0.8333, 0.1837], ["C", 0.0, 0.0, 0.1837], ["C", 0.1667, 0.3333, 0.1837], ["C", 0.3333, 0.6667, 0.1837], ["C", 0.3333, 0.1667, 0.1837], ["C", 0.5, 0.5, 0.1837], ["C", 0.6667, 0.8333, 0.1837], ["C", 0.5, 1.0, 0.1837], ["C", 0.6667, 0.3333, 0.1837], ["C", 0.8333, 0.6667, 0.1837], ["C", 0.8333, 0.1667, 0.1837], ["Si", 1.0, 0.5, 0.2263], ["Si", 0.1667, 0.8333, 0.2263], ["Si", 0.0, 0.0, 0.2263], ["Si", 0.1667, 0.3333, 0.2263], ["Si", 0.3333, 0.6667, 0.2263], ["Si", 0.3333, 0.1667, 0.2263], ["Si", 0.5, 0.5, 0.2263], ["Si", 0.6667, 0.8333, 0.2263], ["Si", 0.5, 1.0, 0.2263], ["Si", 0.6667, 0.3333, 0.2263], ["Si", 0.8333, 0.6667, 0.2263], ["Si", 0.8333, 0.1667, 0.2263], ["C", 0.1667, 0.6667, 0.2404], ["C", 0.3333, 0.0, 0.2404], ["C", 0.1667, 0.1667, 0.2404], ["C", 0.3333, 0.5, 0.2404], ["C", 0.5, 0.8333, 0.2404], ["C", 0.5, 0.3333, 0.2404], ["C", 0.6667, 0.6667, 0.2404], ["C", 0.8333, 0.0, 0.2404], ["C", 0.6667, 0.1667, 0.2404], ["C", 0.8333, 0.5, 0.2404], ["C", 0.0, 0.8333, 0.2404], ["C", 0.0, 0.3333, 0.2404], ["H", 0.1667, 0.6667, 0.2645], ["H", 0.3333, 0.0, 0.2645], ["H", 0.1667, 0.1667, 0.2645], ["H", 0.3333, 0.5, 0.2645], ["H", 0.5, 0.8333, 0.2645], ["H", 0.5, 0.3333, 0.2645], ["H", 0.6667, 0.6667, 0.2645], ["H", 0.8333, 0.0, 0.2645], ["H", 0.6667, 0.1667, 0.2645], ["H", 0.8333, 0.5, 0.2645], ["H", 0.0, 0.8333, 0.2645], ["H", 0.0, 0.3333, 0.2645], ["O", 0.3347, 0.1694, 0.6517], ["O", 0.616, 0.7347, 0.9039], ["O", 0.3176, 0.6583, 0.6535], ["Lu", 0.591, 0.3281, 0.8682], ["Y", 0.5073, 0.8318, 0.9303], ["O", 0.9509, 0.3875, 0.8069], ["O", 0.6698, 0.005, 0.7064], ["O", 0.9629, 0.7658, 0.9101], ["O", 0.318, 0.4693, 0.9057], ["O", 0.5258, 0.2662, 0.8195], ["O", 0.032, 0.787, 0.7686], ["O", 0.6835, 0.0193, 0.8066], ["O", 0.9751, 0.3826, 0.9139], ["Lu", 0.2439, 0.7785, 0.8595], ["O", 0.4565, 0.8231, 0.7577], ["O", 0.8306, 0.1813, 0.9638], ["O", 0.2878, 0.0686, 0.7691], ["O", 0.1498, 0.6002, 0.7618], ["Y", 0.7069, 0.9797, 0.7529], ["Lu", 0.6661, 0.681, 0.6837], ["O", 0.6986, 0.3571, 0.6525], ["Y", 0.3548, 0.3302, 0.6859], ["Y", 0.9878, 0.354, 0.7502], ["O", 0.8401, 0.1639, 0.6553], ["O", 0.1911, 0.5485, 0.8571], ["Lu", 0.8859, 0.5565, 0.936], ["O", 0.1406, 0.1295, 0.9105], ["O", 0.1728, 0.3566, 0.7748], ["Lu", 0.8454, 0.6897, 0.8679], ["Y", 0.7158, 0.2388, 0.8053], ["Y", 0.6621, 0.1913, 0.9321], ["Lu", 0.3146, 0.075, 0.816], ["Lu", 0.9834, 0.1891, 0.9314], ["Lu", 0.6131, 0.3545, 0.7423], ["O", 0.2116, 0.197, 0.8262], ["O", 0.5044, 0.2416, 0.7042], ["O", 0.7182, 0.2284, 0.8571], ["O", 0.6527, 0.7322, 0.7793], ["O", 0.7662, 0.5125, 0.7821], ["O", 0.9467, 0.1269, 0.7427], ["O", 0.3465, 0.6765, 0.9635], ["Y", 0.5617, 0.5029, 0.803], ["O", 0.6594, 0.8363, 0.9646], ["O", 0.5087, 0.0094, 0.9608], ["Lu", 0.9245, 0.0546, 0.6918], ["O", 0.4957, 0.0061, 0.6542], ["O", 0.2967, 0.8499, 0.8106], ["O", 0.2104, 0.3947, 0.7167], ["Lu", 0.1443, 0.4778, 0.6798], ["O", 0.1475, 0.8144, 0.651], ["Lu", 0.3615, 0.3241, 0.932], ["Y", 0.1587, 0.3732, 0.822], ["O", 0.1763, 0.334, 0.6533], ["O", 0.9319, 0.4024, 0.7048], ["O", 0.0084, 0.9953, 0.6538], ["Y", 0.2101, 0.9575, 0.924], ["O", 0.3162, 0.1456, 0.9619], ["Y", 0.4593, 0.826, 0.6881], ["O", 0.0088, 0.5084, 0.6493], ["O", 0.8201, 0.6726, 0.964], ["O", 0.4905, 0.8302, 0.8569], ["Y", 0.9483, 0.4124, 0.8666], ["O", 0.7887, 0.4756, 0.8915], ["O", 0.4914, 0.4854, 0.9626], ["O", 0.4728, 0.6402, 0.7073], ["O", 0.8138, 0.8513, 0.7149], ["O", 0.87, 0.9027, 0.8619], ["O", 0.9953, 0.6486, 0.8445], ["Y", 0.3579, 0.5624, 0.7509], ["O", 0.7392, 0.5513, 0.7152], ["O", 0.2921, 0.8651, 0.7091], ["O", 0.4492, 0.403, 0.7578], ["Lu", 0.1916, 0.5417, 0.9304], ["O", 0.0241, 0.5218, 0.9644], ["Y", 0.6644, 0.1799, 0.6836], ["Lu", 0.2275, 0.9848, 0.6807], ["O", 0.1533, 0.828, 0.9629], ["O", 0.5052, 0.4978, 0.6535], ["Lu", 0.0863, 0.0798, 0.8645], ["Lu", 0.1885, 0.1899, 0.7517], ["Y", 0.4831, 0.8038, 0.8068], ["O", 0.1653, 0.3403, 0.9608], ["O", 0.7238, 0.226, 0.7555], ["Lu", 0.8652, 0.5305, 0.6784], ["O", 0.6524, 0.8303, 0.6539], ["O", 0.6152, 0.5383, 0.8528], ["O", 0.8244, 0.6715, 0.6519], ["O", 0.2831, 0.7731, 0.9085], ["Lu", 0.2588, 0.8503, 0.7565], ["Y", 0.4501, 0.6076, 0.8696], ["Y", 0.8096, 0.8272, 0.9325], ["O", 0.6996, 0.3642, 0.9622], ["Lu", 0.0039, 0.6127, 0.7966], ["O", 0.4819, 0.2244, 0.9078], ["Y", 0.8211, 0.7209, 0.7524], ["Y", 0.7414, 0.0186, 0.861], ["O", 0.3978, 0.5632, 0.8157], ["O", 0.9817, 0.2146, 0.8584], ["O", 0.1627, 0.1164, 0.706], ["O", 0.977, 0.0077, 0.9616], ["O", 0.2226, 0.9738, 0.8633], ["O", 0.7362, 0.0436, 0.9109]]}, "structure_after_r2scan": {"lattice_angstrom": [[9.228, 5.328, 0.0], [-9.228, 5.328, 0.0], [0.0, 0.0, 44.514]], "sites_fractional": [["Si", 0.0014, 0.5014, 0.6129], ["Si", 0.1638, 0.831, 0.6159], ["Si", 0.9991, 0.9963, 0.6167], ["Si", 0.1678, 0.3306, 0.6155], ["Si", 0.3289, 0.6629, 0.616], ["Si", 0.3332, 0.1664, 0.6147], ["Si", 0.5005, 0.4977, 0.6159], ["Si", 0.6636, 0.8317, 0.6169], ["Si", 0.4962, 0.9985, 0.6168], ["Si", 0.6702, 0.3352, 0.6155], ["Si", 0.8327, 0.6686, 0.615], ["Si", 0.8363, 0.1633, 0.6176], ["C", 0.1675, 0.6671, 0.6006], ["C", 0.3325, 0.999, 0.6018], ["C", 0.1653, 0.1645, 0.6016], ["C", 0.3337, 0.4985, 0.602], ["C", 0.4972, 0.8321, 0.6029], ["C", 0.5021, 0.3328, 0.6016], ["C", 0.6648, 0.6664, 0.6019], ["C", 0.8319, 0.9972, 0.6025], ["C", 0.6675, 0.1649, 0.6034], ["C", 0.8335, 0.5014, 0.6009], ["C", 0.9991, 0.8321, 0.6013], ["C", 0.0002, 0.3311, 0.602], ["Si", 0.1672, 0.6672, 0.5588], ["Si", 0.3332, 0.9996, 0.5593], ["Si", 0.166, 0.166, 0.5592], ["Si", 0.3334, 0.4997, 0.5593], ["Si", 0.4993, 0.8331, 0.5597], ["Si", 0.5006, 0.3334, 0.5591], ["Si", 0.6663, 0.6668, 0.5593], ["Si", 0.8329, 0.9993, 0.5597], ["Si", 0.6667, 0.1659, 0.5598], ["Si", 0.8331, 0.5005, 0.5587], ["Si", 0.9998, 0.8332, 0.5592], ["Si", 0.9999, 0.3321, 0.5592], ["C", 0.1667, 0.5, 0.545], ["C", 0.3333, 0.8333, 0.545], ["C", 0.1667, 1.0, 0.545], ["C", 0.3333, 0.3333, 0.545], ["C", 0.5, 0.6667, 0.545], ["C", 0.5, 0.1667, 0.545], ["C", 0.6667, 0.5, 0.545], ["C", 0.8333, 0.8333, 0.545], ["C", 0.6667, 1.0, 0.545], ["C", 0.8333, 0.3333, 0.545], ["C", 0.0, 0.6667, 0.545], ["C", 0.0, 0.1667, 0.545], ["Si", 0.1667, 0.5, 0.5025], ["Si", 0.3333, 0.8333, 0.5025], ["Si", 0.1667, 1.0, 0.5025], ["Si", 0.3333, 0.3333, 0.5025], ["Si", 0.5, 0.6667, 0.5025], ["Si", 0.5, 0.1667, 0.5025], ["Si", 0.6667, 0.5, 0.5025], ["Si", 0.8333, 0.8333, 0.5025], ["Si", 0.6667, 1.0, 0.5025], ["Si", 0.8333, 0.3333, 0.5025], ["Si", 0.0, 0.6667, 0.5025], ["Si", 0.0, 0.1667, 0.5025], ["C", 0.1667, 0.6667, 0.4883], ["C", 0.3333, 0.0, 0.4883], ["C", 0.1667, 0.1667, 0.4883], ["C", 0.3333, 0.5, 0.4883], ["C", 0.5, 0.8333, 0.4883], ["C", 0.5, 0.3333, 0.4883], ["C", 0.6667, 0.6667, 0.4883], ["C", 0.8333, 0.0, 0.4883], ["C", 0.6667, 0.1667, 0.4883], ["C", 0.8333, 0.5, 0.4883], ["C", 0.0, 0.8333, 0.4883], ["C", 0.0, 0.3333, 0.4883], ["Si", 0.1667, 0.6667, 0.4459], ["Si", 0.3333, 0.0, 0.4459], ["Si", 0.1667, 0.1667, 0.4459], ["Si", 0.3333, 0.5, 0.4459], ["Si", 0.5, 0.8333, 0.4459], ["Si", 0.5, 0.3333, 0.4459], ["Si", 0.6667, 0.6667, 0.4459], ["Si", 0.8333, 0.0, 0.4459], ["Si", 0.6667, 0.1667, 0.4459], ["Si", 0.8333, 0.5, 0.4459], ["Si", 0.0, 0.8333, 0.4459], ["Si", 0.0, 0.3333, 0.4459], ["C", 1.0, 0.5, 0.4319], ["C", 0.1667, 0.8333, 0.4319], ["C", 0.0, 0.0, 0.4319], ["C", 0.1667, 0.3333, 0.4319], ["C", 0.3333, 0.6667, 0.4319], ["C", 0.3333, 0.1667, 0.4319], ["C", 0.5, 0.5, 0.4319], ["C", 0.6667, 0.8333, 0.4319], ["C", 0.5, 1.0, 0.4319], ["C", 0.6667, 0.3333, 0.4319], ["C", 0.8333, 0.6667, 0.4319], ["C", 0.8333, 0.1667, 0.4319], ["Si", 1.0, 0.5, 0.3894], ["Si", 0.1667, 0.8333, 0.3894], ["Si", 0.0, 0.0, 0.3894], ["Si", 0.1667, 0.3333, 0.3894], ["Si", 0.3333, 0.6667, 0.3894], ["Si", 0.3333, 0.1667, 0.3894], ["Si", 0.5, 0.5, 0.3894], ["Si", 0.6667, 0.8333, 0.3894], ["Si", 0.5, 1.0, 0.3894], ["Si", 0.6667, 0.3333, 0.3894], ["Si", 0.8333, 0.6667, 0.3894], ["Si", 0.8333, 0.1667, 0.3894], ["C", 0.1667, 0.6667, 0.3752], ["C", 0.3333, 0.0, 0.3752], ["C", 0.1667, 0.1667, 0.3752], ["C", 0.3333, 0.5, 0.3752], ["C", 0.5, 0.8333, 0.3752], ["C", 0.5, 0.3333, 0.3752], ["C", 0.6667, 0.6667, 0.3752], ["C", 0.8333, 0.0, 0.3752], ["C", 0.6667, 0.1667, 0.3752], ["C", 0.8333, 0.5, 0.3752], ["C", 0.0, 0.8333, 0.3752], ["C", 0.0, 0.3333, 0.3752], ["H", 0.1667, 0.6667, 0.3512], ["H", 0.3333, 0.0, 0.3512], ["H", 0.1667, 0.1667, 0.3512], ["H", 0.3333, 0.5, 0.3512], ["H", 0.5, 0.8333, 0.3512], ["H", 0.5, 0.3333, 0.3512], ["H", 0.6667, 0.6667, 0.3512], ["H", 0.8333, 0.0, 0.3512], ["H", 0.6667, 0.1667, 0.3512], ["H", 0.8333, 0.5, 0.3512], ["H", 0.0, 0.8333, 0.3512], ["H", 0.0, 0.3333, 0.3512], ["Si", 0.0057, 0.5045, 0.0009], ["Si", 0.1646, 0.8328, 0.999], ["Si", 0.9955, 0.0007, 0.999], ["Si", 0.1671, 0.334, 0.9991], ["Si", 0.3356, 0.6675, 0.0005], ["Si", 0.3308, 0.1614, 0.9995], ["Si", 0.4991, 0.4976, 0.9989], ["Si", 0.6654, 0.8328, 0.0012], ["Si", 0.4993, 0.9996, 0.9987], ["Si", 0.6704, 0.3378, 0.9995], ["Si", 0.8308, 0.6677, 0.0013], ["Si", 0.8323, 0.1682, 0.0005], ["C", 0.1698, 0.6697, 0.0144], ["C", 0.3331, 0.9978, 0.0134], ["C", 0.1655, 0.1664, 0.013], ["C", 0.333, 0.4991, 0.0136], ["C", 0.5002, 0.8353, 0.014], ["C", 0.4998, 0.3311, 0.0132], ["C", 0.6638, 0.6651, 0.0145], ["C", 0.8317, 0.0011, 0.0144], ["C", 0.665, 0.1676, 0.0133], ["C", 0.836, 0.5023, 0.0141], ["C", 0.999, 0.8354, 0.0135], ["C", 0.0013, 0.3343, 0.0137], ["Si", 0.1674, 0.6675, 0.0566], ["Si", 0.3335, 0.9994, 0.0561], ["Si", 0.1662, 0.1666, 0.056], ["Si", 0.333, 0.4994, 0.0562], ["Si", 0.4998, 0.834, 0.0565], ["Si", 0.5, 0.3327, 0.056], ["Si", 0.6657, 0.666, 0.0566], ["Si", 0.8332, 0.0002, 0.0566], ["Si", 0.6656, 0.1665, 0.0562], ["Si", 0.8337, 0.5003, 0.0566], ["Si", 0.0, 0.8341, 0.0562], ["Si", 0.0006, 0.3335, 0.0564], ["C", 0.1667, 0.5, 0.0706], ["C", 0.3333, 0.8333, 0.0706], ["C", 0.1667, 1.0, 0.0706], ["C", 0.3333, 0.3333, 0.0706], ["C", 0.5, 0.6667, 0.0706], ["C", 0.5, 0.1667, 0.0706], ["C", 0.6667, 0.5, 0.0706], ["C", 0.8333, 0.8333, 0.0706], ["C", 0.6667, 1.0, 0.0706], ["C", 0.8333, 0.3333, 0.0706], ["C", 0.0, 0.6667, 0.0706], ["C", 0.0, 0.1667, 0.0706], ["Si", 0.1667, 0.5, 0.1131], ["Si", 0.3333, 0.8333, 0.1131], ["Si", 0.1667, 1.0, 0.1131], ["Si", 0.3333, 0.3333, 0.1131], ["Si", 0.5, 0.6667, 0.1131], ["Si", 0.5, 0.1667, 0.1131], ["Si", 0.6667, 0.5, 0.1131], ["Si", 0.8333, 0.8333, 0.1131], ["Si", 0.6667, 1.0, 0.1131], ["Si", 0.8333, 0.3333, 0.1131], ["Si", 0.0, 0.6667, 0.1131], ["Si", 0.0, 0.1667, 0.1131], ["C", 0.1667, 0.6667, 0.1273], ["C", 0.3333, 0.0, 0.1273], ["C", 0.1667, 0.1667, 0.1273], ["C", 0.3333, 0.5, 0.1273], ["C", 0.5, 0.8333, 0.1273], ["C", 0.5, 0.3333, 0.1273], ["C", 0.6667, 0.6667, 0.1273], ["C", 0.8333, 0.0, 0.1273], ["C", 0.6667, 0.1667, 0.1273], ["C", 0.8333, 0.5, 0.1273], ["C", 0.0, 0.8333, 0.1273], ["C", 0.0, 0.3333, 0.1273], ["Si", 0.1667, 0.6667, 0.1697], ["Si", 0.3333, 0.0, 0.1697], ["Si", 0.1667, 0.1667, 0.1697], ["Si", 0.3333, 0.5, 0.1697], ["Si", 0.5, 0.8333, 0.1697], ["Si", 0.5, 0.3333, 0.1697], ["Si", 0.6667, 0.6667, 0.1697], ["Si", 0.8333, 0.0, 0.1697], ["Si", 0.6667, 0.1667, 0.1697], ["Si", 0.8333, 0.5, 0.1697], ["Si", 0.0, 0.8333, 0.1697], ["Si", 0.0, 0.3333, 0.1697], ["C", 1.0, 0.5, 0.1837], ["C", 0.1667, 0.8333, 0.1837], ["C", 0.0, 0.0, 0.1837], ["C", 0.1667, 0.3333, 0.1837], ["C", 0.3333, 0.6667, 0.1837], ["C", 0.3333, 0.1667, 0.1837], ["C", 0.5, 0.5, 0.1837], ["C", 0.6667, 0.8333, 0.1837], ["C", 0.5, 1.0, 0.1837], ["C", 0.6667, 0.3333, 0.1837], ["C", 0.8333, 0.6667, 0.1837], ["C", 0.8333, 0.1667, 0.1837], ["Si", 1.0, 0.5, 0.2263], ["Si", 0.1667, 0.8333, 0.2263], ["Si", 0.0, 0.0, 0.2263], ["Si", 0.1667, 0.3333, 0.2263], ["Si", 0.3333, 0.6667, 0.2263], ["Si", 0.3333, 0.1667, 0.2263], ["Si", 0.5, 0.5, 0.2263], ["Si", 0.6667, 0.8333, 0.2263], ["Si", 0.5, 1.0, 0.2263], ["Si", 0.6667, 0.3333, 0.2263], ["Si", 0.8333, 0.6667, 0.2263], ["Si", 0.8333, 0.1667, 0.2263], ["C", 0.1667, 0.6667, 0.2404], ["C", 0.3333, 0.0, 0.2404], ["C", 0.1667, 0.1667, 0.2404], ["C", 0.3333, 0.5, 0.2404], ["C", 0.5, 0.8333, 0.2404], ["C", 0.5, 0.3333, 0.2404], ["C", 0.6667, 0.6667, 0.2404], ["C", 0.8333, 0.0, 0.2404], ["C", 0.6667, 0.1667, 0.2404], ["C", 0.8333, 0.5, 0.2404], ["C", 0.0, 0.8333, 0.2404], ["C", 0.0, 0.3333, 0.2404], ["H", 0.1667, 0.6667, 0.2645], ["H", 0.3333, 0.0, 0.2645], ["H", 0.1667, 0.1667, 0.2645], ["H", 0.3333, 0.5, 0.2645], ["H", 0.5, 0.8333, 0.2645], ["H", 0.5, 0.3333, 0.2645], ["H", 0.6667, 0.6667, 0.2645], ["H", 0.8333, 0.0, 0.2645], ["H", 0.6667, 0.1667, 0.2645], ["H", 0.8333, 0.5, 0.2645], ["H", 0.0, 0.8333, 0.2645], ["H", 0.0, 0.3333, 0.2645], ["O", 0.3349, 0.1726, 0.6513], ["O", 0.6206, 0.7228, 0.9029], ["O", 0.3148, 0.6516, 0.6532], ["Lu", 0.5762, 0.294, 0.8684], ["Y", 0.5102, 0.8172, 0.9308], ["O", 0.942, 0.3603, 0.8069], ["O", 0.6692, 0.9896, 0.7056], ["O", 0.943, 0.7346, 0.9089], ["O", 0.3156, 0.4618, 0.9065], ["O", 0.5147, 0.2343, 0.8193], ["O", 0.0159, 0.7513, 0.7679], ["O", 0.6792, 0.994, 0.8057], ["O", 0.9722, 0.3708, 0.9143], ["Lu", 0.2373, 0.7552, 0.8594], ["O", 0.4519, 0.8001, 0.7579], ["O", 0.8308, 0.1742, 0.9638], ["O", 0.2727, 0.0359, 0.7691], ["O", 0.1444, 0.5763, 0.7633], ["Y", 0.7027, 0.9658, 0.7521], ["Lu", 0.6607, 0.6678, 0.6827], ["O", 0.6914, 0.3469, 0.6527], ["Y", 0.3434, 0.3269, 0.6847], ["Y", 0.9865, 0.3341, 0.7491], ["O", 0.8416, 0.1582, 0.6548], ["O", 0.1802, 0.526, 0.8564], ["Lu", 0.8731, 0.5372, 0.9361], ["O", 0.1386, 0.1141, 0.9106], ["O", 0.1691, 0.3342, 0.7749], ["Lu", 0.8293, 0.6615, 0.8681], ["Y", 0.7075, 0.2124, 0.805], ["Y", 0.6654, 0.18, 0.9325], ["Lu", 0.3035, 0.0463, 0.8161], ["Lu", 0.9834, 0.1787, 0.9317], ["Lu", 0.5991, 0.3226, 0.7411], ["O", 0.2062, 0.1745, 0.8269], ["O", 0.4889, 0.1983, 0.7042], ["O", 0.709, 0.2007, 0.8567], ["O", 0.6312, 0.6886, 0.7794], ["O", 0.751, 0.4781, 0.7823], ["O", 0.9435, 0.1075, 0.7428], ["O", 0.3448, 0.6695, 0.9637], ["Y", 0.5443, 0.4659, 0.803], ["O", 0.6623, 0.8285, 0.9645], ["O", 0.5055, 0.0002, 0.9603], ["Lu", 0.9213, 0.0363, 0.6915], ["O", 0.4907, 0.9988, 0.6549], ["O", 0.2912, 0.8258, 0.8107], ["O", 0.1928, 0.3814, 0.7167], ["Lu", 0.1392, 0.475, 0.6794], ["O", 0.1624, 0.8305, 0.6521], ["Lu", 0.3587, 0.3206, 0.9336], ["Y", 0.1512, 0.3499, 0.8221], ["O", 0.1753, 0.3335, 0.6532], ["O", 0.9186, 0.3849, 0.7046], ["O", 0.9977, 0.9911, 0.6529], ["Y", 0.2416, 0.9694, 0.9252], ["O", 0.3199, 0.1457, 0.9628], ["Y", 0.4584, 0.8116, 0.6873], ["O", 0.0055, 0.5077, 0.6496], ["O", 0.8217, 0.6646, 0.9644], ["O", 0.4863, 0.809, 0.8561], ["Y", 0.9389, 0.3874, 0.867], ["O", 0.769, 0.4395, 0.8925], ["O", 0.4927, 0.4841, 0.9627], ["O", 0.4616, 0.6159, 0.7062], ["O", 0.8069, 0.8301, 0.7155], ["O", 0.8645, 0.8778, 0.8597], ["O", 0.9816, 0.6213, 0.8449], ["Y", 0.3518, 0.5415, 0.7506], ["O", 0.7164, 0.5225, 0.7147], ["O", 0.2877, 0.8358, 0.7099], ["O", 0.4325, 0.3667, 0.7565], ["Lu", 0.1885, 0.5359, 0.931], ["O", 0.0219, 0.5181, 0.9642], ["Y", 0.6737, 0.1698, 0.6828], ["Lu", 0.2706, 0.9963, 0.683], ["O", 0.1596, 0.8325, 0.9625], ["O", 0.5022, 0.4913, 0.653], ["Lu", 0.0797, 0.0545, 0.865], ["Lu", 0.1857, 0.1667, 0.7517], ["Y", 0.4792, 0.7779, 0.8064], ["O", 0.1663, 0.3337, 0.9608], ["O", 0.7147, 0.1981, 0.7552], ["Lu", 0.8551, 0.5175, 0.6783], ["O", 0.6505, 0.8227, 0.6541], ["O", 0.5985, 0.5042, 0.853], ["O", 0.8231, 0.6647, 0.6522], ["O", 0.287, 0.7571, 0.9079], ["Lu", 0.2483, 0.8196, 0.7569], ["Y", 0.4461, 0.5887, 0.8698], ["Y", 0.8163, 0.8186, 0.9331], ["O", 0.6925, 0.3516, 0.9621], ["Lu", 0.989, 0.5824, 0.7971], ["O", 0.4657, 0.1909, 0.9084], ["Y", 0.8049, 0.69, 0.7521], ["Y", 0.7361, 0.9938, 0.8612], ["O", 0.3896, 0.5367, 0.8168], ["O", 0.9756, 0.1916, 0.8593], ["O", 0.1675, 0.1061, 0.7054], ["O", 0.9769, 0.0028, 0.962], ["O", 0.2202, 0.9536, 0.863], ["O", 0.7385, 0.0297, 0.9111]]}, "definitions": "The barrier for holes is the channel's valence edge less the insulator's, and that for electrons is the insulator's conduction edge less the channel's. By our own rule, the glass's valence edge passes over one filled level for every 20 anions, which in oxides usually puts it 0.2 to 0.7 eV under the highest, and with nitrogen can put it further. Its conduction edge passes over up to as many empty levels that are spread over fewer than ten atoms.", "run_times": ["r²SCAN and HSE06 on the channel's crystal (8 atoms): 8 s on 16 vCPUs (Intel Xeon).", "melt, quench and vibrations of the glass with PET-MAD, 6 runs (100 atoms): 643 to 2,662 s each on 4 vCPUs (AMD EPYC, Intel Xeon).", "r²SCAN relaxation of the glass in the DFT code, 6 runs (100 atoms): 148 to 822 s each on 16 vCPUs (AMD EPYC, Intel Xeon).", "levels of the glass in the DFT code, once with HSE06 and twice with dielectric-dependent PBE0, 6 runs (100 atoms): 433 to 948 s each on 16 vCPUs (AMD EPYC, Intel Xeon).", "melt and quench of the insulator on the channel with PET-MAD, 10 runs (270 atoms): 954 to 1,884 s each on 16 vCPUs (AMD EPYC).", "r²SCAN relaxation of the stack in the DFT code, 10 runs (366 atoms): 256 to 1,182 s each on 16 vCPUs (AMD EPYC, Intel Xeon)."]}